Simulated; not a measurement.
{"step": "Rh(CH2CHCH2)(CH2CCH2)* → Rh(CH2CHCH2)* + CH2CCH2*", "face": "MnP-type RhSi(011)", "about": "Part of a network of reactions for the thermal atomic layer deposition of RhSi on itself. The slab was cut from the crystal at rev-vdW-DF2's lattice (a = 5.570, b = 3.107, c = 6.393 Å), and is 7.0 Å thick, with its lowest 50% of atoms held and Si outermost. In rev-vdW-DF2 it had the lowest surface energy of 38 endings of 9 low-index faces that aren't polar, each in its smallest cell, at chemical potentials midway between those of the film's equilibria with its two neighbouring solids. In rev-vdW-DF2's tests of this slab with Cl, CO and an adatom, a finer k-mesh than the energies' moved an energy of adsorption by up to 0.02 eV (1.2%), and more held layers by 0.05 eV (3.8%), where the percentages are of those energies' mean size. The film is taken to be this form of the crystal, though it may grow in another, or be amorphous.", "method": "Plane-wave PAW DFT in our DFT code. rev-vdW-DF2 made the structures and vibrations, from starts that learned potentials proposed, and r²SCAN+rVV10, optB88-vdW and RPBE are single points on those structures. optB88-vdW is close kin to rev-vdW-DF2, so their agreement shows little, and RPBE has no dispersion, so it binds large fragments too weakly. A star marks what is adsorbed. Each fragment is alone in its cell on a clean face, where a film that grows is crowded and rough. Energies are electronic, with no zero-point energy unless they say so. The slab is Rh48Si48, with its lowest 48 atoms held, in a cell of 1.58 nm² by 25 Å, with a dipole correction. Its k-mesh is 2×2 shifted for structures and 2×2 shifted for energies, which are extrapolated from a Gaussian smearing of 0.2 eV. Each energy had a search for lower electronic states. rev-vdW-DF2's also tested for a magnet, and the other methods have spin only where it found one. Wavenumbers are with the slab held still, so by the reduced mass the stretch of a bond to one of its atoms is too low, by up to about half where that atom is much the lighter. Reactants and products are each at their lowest found, and apart, from runs that aren't among those timed here. Atoms count as bonded within 1.22 times the sum of their covalent radii plus 0.1 Å, and hollows of different stacking aren't told apart.", "search": "The learned potential PET-MAD began 32 scans, and refined the lowest, which it also tried at 24 other places. Another learned potential climbed from 32 copies of the lowest tops. DFT tried 2 of the lowest paths, and a lower one may exist. Moves between sites and conformers are taken to be faster than the step. One calculator jumped between all these structures, which is the likely cause of any warning on its trajectory's energy.", "known_errors": ["Against 15 barriers of small molecules on Ru, Rh, Ir and NiAl, derived from measurements (three are those of functionals that match molecular beams, one of them RPBE), the mean absolute error was 0.41 eV (46% of the mean size) in rev-vdW-DF2, 0.50 (55%) in r²SCAN+rVV10, 0.35 (39%) in optB88-vdW and 0.16 (18%) in RPBE. On average rev-vdW-DF2 put the 7 from the gas 0.56 eV (77%) too low, the 5 splittings on the surface 0.29 eV (31%) too low and the 3 recombinations 0.28 eV (22%) too high. In rev-vdW-DF2, 29 differences between them of over 0.2 eV (0.87 on average) were 58% off, and 86% had the right sign. So rev-vdW-DF2 missed our pass mark (0.2 eV and 25%, with differences under 50% off and 85% right in sign). RPBE met it. Trends between faces are barely tested. No measured case had a halogen, a precursor or a large ligand, or was on Mo or a silicide.", "In all 26 whole reactions that were checked against tabulated enthalpies (of metal halides, carbonyls and RuO₄), all four methods put the way from the gaseous precursor to the film too far uphill, by a mean 1.6 to 1.9 eV a molecule (47% to 57% of the mean size). Their spread doesn't show this error, and how it's shared among the steps is unknown.", "A random 162 steps were searched again on PET-MAD alone, about three times as hard and from another seed. In rev-vdW-DF2 its top was over 0.1 eV lower (about 14% of a typical barrier) in 24, and that much higher in 11. Only 10 of the lower ones were converged saddles that lead to the products, and those were at most 0.5 eV lower.", "As a test of the program alone, VASP made r²SCAN+rVV10 single points on the same structures for 1099 steps of smaller fragments without spin. Its barriers differed from our DFT code's by a mean 0.004 eV (0.6% of their mean size), and by at most 0.03."], "outcome": "The top is a saddle that was converged on DFT's forces, with a negative curvature along its mode. DFT relaxations from its two sides gave the structures before and after it. Those could stop at 0.05 eV/Å, so either may be a shelf and no true minimum.", "top_above_the_reactants_eV": {"rev-vdW-DF2": 0.93, "r²SCAN+rVV10": 0.91, "optB88-vdW": 0.94, "RPBE": 0.82, "range": "0.12 eV, 13% of their mean size (0.03 eV without RPBE)"}, "reaction_energy_eV": {"rev-vdW-DF2": 0.02, "r²SCAN+rVV10": 0.0, "optB88-vdW": -0.04, "RPBE": -0.11, "range": "0.13 eV, of values near zero (0.06 eV without RPBE)", "signs": "too near zero to tell"}, "rates": {"about": "By transition-state theory, at kT/h over the highest in free energy of the top and the two sides, with no tunnelling, diffusion or count of equivalent paths. Where two fragments meet, a constant is per site, and is to be multiplied by both coverages. The adsorbate's atoms vibrate harmonically on a rigid slab, with imaginary modes and those under 50 cm⁻¹ raised to that, which understates the entropy of what is loosely bound.", "°C": [200, 300, 400], "forward": {"rev-vdW-DF2_zero_point_change_to_the_top_eV": -0.05, "rev-vdW-DF2_prefactor_over_the_top_at_300_°C_per_s": "8.1e+12", "log10_rate_constant_per_s": {"rev-vdW-DF2": [3.4, 5.1, 6.3], "r²SCAN+rVV10": [3.6, 5.3, 6.4], "optB88-vdW": [3.3, 5.0, 6.2], "RPBE": [4.6, 6.1, 7.2], "range": [1.3, 1.1, 1.0], "range_without_RPBE": [0.3, 0.3, 0.2]}}, "backward": {"rev-vdW-DF2_zero_point_change_to_the_top_eV": -0.05, "rev-vdW-DF2_prefactor_over_the_top_at_300_°C_per_s": "4.0e+12", "log10_rate_constant_per_s": {"rev-vdW-DF2": [3.4, 5.0, 6.2], "r²SCAN+rVV10": [3.4, 5.0, 6.2], "optB88-vdW": [2.6, 4.4, 5.6], "RPBE": [3.3, 4.9, 6.1], "range": [0.8, 0.6, 0.6], "range_without_RPBE": [0.8, 0.6, 0.6]}}}, "in_rev-vdW-DF2": {"apart": {"Rh(CH2CHCH2)(CH2CCH2)*": "Rh to 4 Rh and 2 Si; C to 1 Si (×2); C to 1 Rh", "Rh(CH2CHCH2)*": "Rh to 4 Rh and 2 Si", "CH2CCH2*": "C to 1 Rh; C to 1 Rh and 1 Si; C to 1 Si"}, "along_the_path": {"before": {"eV_against_the_top_on_the_structures_mesh": -0.92, "parting_Rh1–C13_Å": 2.21, "bonded": "Rh to 4 Rh and 2 Si; C to 1 Si (×2); C to 1 Rh"}, "top": {"eV_against_the_top_on_the_structures_mesh": 0.0, "parting_Rh1–C13_Å": 3.45, "bonded": "Rh to 4 Rh and 2 Si; C to 1 Si (×2); C to 1 Rh and 2 Si"}, "after": {"eV_against_the_top_on_the_structures_mesh": -0.59, "parting_Rh1–C13_Å": 4.86, "bonded": "Rh to 4 Rh and 2 Si; C to 1 Si (×2); C to 1 Rh and 1 Si"}}, "at_the_top": {"bonds_to_the_slab_Å": {"Rh1–Si(s)": [2.25, 2.46], "Rh1–Rh(s)": [2.78, 2.81, 2.98, 2.99], "C10–Si(s)": [1.89], "C13–Rh(s)": [2.06], "C13–Si(s)": [2.25, 2.29], "C14–Si(s)": [1.88]}, "own_bonds_Å": {"Rh1–C2": 2.17, "Rh1–C5": 2.14, "C2–C5": 1.42, "Rh1–C7": 2.18, "C5–C7": 1.42, "C10–C13": 1.49, "C13–C14": 1.51}, "bader_charge_e": -1.79, "bader_charges_e": {"Rh1": -0.26, "C2": -0.11, "C5": -0.06, "C7": -0.11, "C10": -0.62, "C13": -0.3, "C14": -0.62}, "work_function_eV": {"clean": 4.84, "with_it": 4.42}, "d_band_centre_of_the_bonded_atoms_when_clean_eV": -2.06, "largest_move_of_a_slab_atom_Å": 0.28, "wavenumbers_cm-1": "147i 63 87 108 131 147 151 180 241 254 350 364 392 446 537 549 594 672 691 705 728 869 886 893 902 922 947 995 999 1011 1079 1109 1176 1203 1358 1366 1373 1450 1466 2896 2933 2959 2996 3018 3034 3057 3107 3121", "structure_Å": "Rh1 0.00 0.00 1.02; C2 -0.66 -1.21 2.70; H3 -1.60 -1.76 2.62; H4 0.22 -1.83 2.90; C5 -0.66 0.17 3.05; H6 -1.60 0.70 3.20; C7 0.57 0.88 2.94; H8 0.57 1.96 3.02; H9 1.50 0.38 3.21; C10 3.94 1.24 1.96; H11 4.72 1.09 2.72; H12 3.14 1.90 2.33; C13 3.44 0.00 1.30; C14 3.44 -1.37 1.95; H15 2.65 -1.46 2.72; H16 4.41 -1.65 2.39; Si(s) 0.14 -0.02 -1.44; Rh(s) 0.31 2.35 -0.80; Rh(s) 0.82 -2.25 -0.75; Rh(s) -1.87 -1.23 -0.62; Rh(s) 2.38 0.31 -0.44; Si(s) -1.69 1.17 0.12; Si(s) 4.45 1.67 0.20; Si(s) 3.04 -1.98 0.23"}}, "run_times": ["a search for a fragment's poses with the learned potential PET-MAD (112 atoms): 1,179 s on 16 vCPUs (AMD EPYC).", "a search for a step's saddles with the learned potential PET-MAD (112 atoms): 1,338 s on 16 vCPUs (AMD EPYC).", "rev-vdW-DF2 search for a saddle and its ends in our DFT code, with the learned potential PET-MAD choosing the steps (112 atoms): 978 s on 16 vCPUs (AMD EPYC).", "rev-vdW-DF2 relaxation of a slab in our DFT code (96 atoms): 34 s on 16 vCPUs (AMD EPYC).", "rev-vdW-DF2 single point on a slab in our DFT code, with a search for lower electronic states, 3 runs (96 to 112 atoms): 30 to 291 s each on 16 vCPUs (AMD EPYC).", "r²SCAN+rVV10 single point on a slab in our DFT code, with a search for lower electronic states, 2 runs (96 to 112 atoms): 138 to 148 s each on 16 vCPUs (AMD EPYC).", "optB88-vdW single point on a slab in our DFT code, with a search for lower electronic states, 2 runs (96 to 112 atoms): 26 to 39 s each on 16 vCPUs (AMD EPYC).", "RPBE single point on a slab in our DFT code, with a search for lower electronic states, 2 runs (96 to 112 atoms): 19 to 36 s each on 16 vCPUs (AMD EPYC).", "searches for saddles and their ends with a learned potential, and not DFT (112 atoms): 28 s on one shared H100.", "rev-vdW-DF2 force constants of an adsorbate by finite differences in our DFT code, 3 runs (112 atoms): 585 to 1,442 s each on 16 vCPUs (AMD EPYC)."]}